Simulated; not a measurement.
{"material": "amorphous Ta₅₉Ge₂₁Hf₂₀ oxide", "family": "optical oxide films and glasses", "design": {"base": "Ta", "second": "Hf", "second_percent": 20, "third": "Ge", "third_percent": 21, "fourth": null, "fourth_percent": 0}, "nominal_atomic_percent": {"Ge": 6.37, "Hf": 6.07, "O": 69.65, "Ta": 17.91}, "method": "One cell of this glass, which learned potentials quenched from the melt and DFT then relaxed. One cell's values scatter about the glass's. Springs kept the hot anions from pairing. So fast a quench leaves more disorder than a real glass has, and the composition may really crystallise or unmix. VASP then calculated the cells in r²SCAN+rVV10 at one k-point, without spin. A cell counts as relaxed if no force is over 0.15 eV/Å. A learned potential proposes how the ions follow a strain or a field, and directions in which it slides are pinned. That can leave one cell's modulus a fifth too high. The moduli are Voigt's averages, an upper bound. Neighbours are counted within 1.32 times the cation's usual distance to its three nearest anions, and their means are over the cations. The mean bond length averages each kind of bond's median. The formation energy is from the elements' crystals and molecules, whose runs had their own cutoff and k-meshes, with no correction. The electrons' responses are plain r²SCAN's. The spectrum is of independent electrons on a finer mesh, with the empty bands raised by HSE06's shift. Tauc's line is fitted where α is 30,000 to 200,000 per cm, and no gap is given where it ends well below the cells' lowest transitions. The index is at 633 nm, from ε∞ in a finite field, with that spectrum's dispersion.", "check_against_measurements": {"summary": "Against measurements on dense films and bulk glasses of oxides and oxynitrides, this method's mean error, and its root-mean-square error in a change, were: density 1% low and 5% (45 cases); Young's modulus 18% low and 21% (29 cases); index 1% high and 3% (34 cases); dielectric constant κ 3% low and 37% (76 cases); Tauc gap 13% low and 23% (31 cases, and 1 with no value). Over amorphous materials of all sorts, they were 1% high and 2% for 50 bond lengths, and 1% high and 13% for 53 coordination numbers. No formation energy or thermal conductivity was compared.", "properties": {"density": {"bar": "met", "least_change_taken_as_resolved": "12%"}, "Young's modulus": {"bar": "missed, with an error in a change of 21% (23% among films), against a bar of 11% and 64% for predicting no change", "least_change_taken_as_resolved": "26%"}, "refractive index": {"bar": "missed, with an error in a change of 4.1% among films, against a bar of 3.5% and 19% for predicting no change", "least_change_taken_as_resolved": "7%"}, "dielectric constant κ": {"bar": "missed, with an error in a change of 37% (45% among films), against a bar of 15% and 90% for predicting no change", "least_change_taken_as_resolved": "57%"}, "Tauc gap": {"bar": "missed, with an error in a change of 23%, against a bar of 9% and 39% for predicting no change", "least_change_taken_as_resolved": "26%"}, "mean bond length": {"bar": "missed, with an error in a change of 2.7% among films, against a bar of 2% and 22% for predicting no change", "least_change_taken_as_resolved": "4%"}, "mean coordination number": {"bar": "missed, with an error in a change of 13% (15% among films), against a bar of 10% and 69% for predicting no change", "least_change_taken_as_resolved": "17%"}}}, "atoms_in_the_cell": {"Ge": 7, "Hf": 6, "O": 71, "Ta": 18}, "density_g_per_cm3": 6.814, "youngs_modulus_gpa": 88.948, "mean_coordination": 5.29, "mean_bond_length_angstrom": 1.935, "formation_energy_ev_per_atom": -2.853, "static_dielectric_constant": 13.379, "refractive_index": 1.971, "tauc_gap_ev": 5.049, "bulk_modulus_gpa": 68.934, "shear_modulus_gpa": 34.612, "electronic_dielectric_constant": 3.749, "hse06_gap_between_levels_at_gamma_ev": 4.773, "failures": [], "structure_from_the_learned_potential": {"cubic_cell_side_angstrom": 11.439, "positions_angstrom": {"Ge": [[5.334, 6.862, 11.192], [5.614, 7.799, 8.413], [1.984, 0.544, 8.025], [8.749, 4.854, 6.769], [10.762, 1.803, 4.216], [1.969, 9.148, 5.579], [6.44, 3.646, 6.088]], "Hf": [[7.903, 0.713, 5.552], [0.404, 4.608, 0.83], [6.852, 2.325, 8.812], [4.53, 8.082, 3.771], [4.687, 0.996, 5.874], [10.307, 9.946, 6.1]], "O": [[8.608, 10.309, 4.937], [3.689, 6.899, 5.114], [1.203, 10.77, 8.99], [6.456, 11.258, 6.688], [10.225, 1.033, 9.243], [3.289, 0.161, 6.972], [5.837, 8.46, 0.381], [2.744, 1.696, 9.171], [11.413, 3.375, 8.652], [7.714, 9.76, 10.072], [1.465, 6.951, 9.219], [7.432, 4.465, 2.676], [10.994, 2.843, 0.126], [5.46, 0.076, 4.238], [9.641, 3.052, 3.798], [8.768, 9.575, 2.264], [7.294, 4.183, 7.636], [11.125, 8.485, 7.354], [8.998, 10.494, 7.578], [1.391, 3.702, 2.303], [10.535, 0.526, 2.985], [0.669, 1.299, 7.158], [6.595, 0.387, 9.334], [9.395, 6.373, 7.168], [7.783, 4.727, 5.274], [10.436, 5.58, 4.714], [2.284, 4.633, 5.304], [4.006, 0.474, 2.0], [3.893, 4.173, 2.959], [4.419, 11.177, 10.821], [11.035, 5.404, 10.42], [1.274, 6.426, 1.124], [2.953, 4.501, 8.125], [5.277, 3.368, 9.642], [1.079, 7.654, 5.161], [6.919, 8.5, 7.455], [1.983, 4.385, 10.518], [8.327, 1.703, 7.372], [10.204, 11.289, 0.286], [9.805, 8.24, 5.126], [0.694, 10.357, 5.474], [8.529, 6.838, 3.311], [6.639, 2.249, 5.03], [5.633, 5.32, 0.511], [3.607, 2.112, 4.677], [6.455, 8.694, 4.036], [9.956, 3.609, 6.619], [3.4, 9.5, 4.696], [6.562, 11.097, 1.123], [10.997, 9.128, 9.954], [6.177, 6.718, 9.676], [8.473, 1.492, 0.921], [0.599, 5.701, 7.198], [7.806, 0.681, 3.297], [3.408, 8.337, 2.118], [2.324, 8.909, 7.303], [3.614, 6.992, 11.127], [0.702, 9.188, 1.238], [5.296, 9.383, 9.176], [10.185, 5.02, 1.874], [5.049, 4.68, 5.821], [5.412, 6.355, 3.045], [5.452, 2.413, 7.176], [1.507, 0.365, 0.178], [10.048, 0.963, 5.668], [8.378, 2.856, 10.007], [0.95, 2.191, 4.457], [3.562, 2.631, 0.077], [5.786, 2.578, 2.19], [2.057, 9.114, 10.605], [4.397, 6.849, 7.645]], "Ta": [[3.291, 0.837, 0.338], [6.087, 10.122, 10.934], [3.578, 5.59, 6.417], [0.374, 10.241, 11.211], [3.434, 3.373, 9.633], [9.665, 1.825, 10.893], [8.297, 8.596, 3.83], [1.094, 8.695, 8.748], [2.413, 3.394, 3.908], [0.777, 5.082, 9.093], [10.443, 2.066, 7.632], [5.595, 4.687, 2.285], [7.275, 10.265, 8.188], [9.138, 4.903, 3.374], [2.261, 7.902, 0.727], [11.049, 6.771, 6.019], [9.059, 0.025, 1.985], [5.878, 0.817, 2.581]]}}, "structure_relaxed_by_dft": {"cubic_cell_side_angstrom": 11.332, "positions_angstrom": {"Ge": [[5.324, 6.79, 11.058], [5.48, 7.721, 8.288], [1.964, 0.563, 8.006], [8.69, 4.822, 6.733], [10.672, 1.694, 4.121], [1.981, 9.179, 5.481], [6.266, 3.756, 6.085]], "Hf": [[7.75, 0.732, 5.44], [0.391, 4.566, 0.791], [6.789, 2.29, 8.736], [4.464, 7.999, 3.731], [4.657, 0.995, 5.874], [10.196, 9.882, 6.014]], "O": [[8.474, 10.2, 4.884], [3.536, 6.882, 5.075], [1.135, 10.683, 8.934], [6.379, 11.184, 6.711], [10.172, 1.019, 9.117], [3.261, 0.15, 6.964], [5.809, 8.372, 0.394], [2.732, 1.617, 9.239], [11.271, 3.452, 8.44], [7.685, 9.61, 9.989], [1.472, 6.916, 9.255], [7.346, 4.354, 2.707], [10.944, 2.785, 0.085], [5.635, 0.076, 4.327], [9.59, 2.993, 3.738], [8.66, 9.448, 2.205], [7.226, 4.182, 7.611], [11.06, 8.418, 7.237], [8.956, 10.352, 7.54], [1.326, 3.543, 2.232], [10.424, 0.435, 2.891], [0.703, 1.328, 7.083], [6.582, 0.357, 9.348], [9.629, 6.17, 7.252], [7.666, 4.851, 5.273], [10.399, 5.529, 4.664], [2.202, 4.515, 5.137], [3.958, 0.405, 2.065], [3.824, 4.091, 2.838], [4.383, 11.072, 10.773], [10.959, 5.36, 10.302], [1.321, 6.316, 1.198], [2.883, 4.384, 8.144], [5.282, 3.323, 9.673], [1.064, 7.716, 4.963], [6.819, 8.382, 7.329], [1.939, 4.338, 10.476], [8.228, 1.653, 7.297], [10.041, 11.18, 0.219], [9.701, 8.127, 5.098], [0.684, 10.357, 5.399], [8.444, 6.745, 3.262], [6.527, 2.343, 5.04], [5.649, 5.246, 0.463], [3.63, 2.002, 4.549], [6.362, 8.615, 3.99], [9.797, 3.515, 6.415], [3.442, 9.525, 4.638], [6.574, 10.974, 1.178], [10.863, 8.997, 9.828], [6.126, 6.644, 9.518], [8.355, 1.531, 0.859], [1.105, 5.858, 6.997], [7.78, 0.789, 3.254], [3.372, 8.327, 2.072], [2.313, 8.87, 7.205], [3.598, 6.902, 10.996], [0.621, 9.021, 1.21], [5.249, 9.314, 9.088], [10.052, 4.975, 1.817], [4.82, 4.701, 5.909], [5.314, 6.275, 3.012], [5.341, 2.418, 7.188], [1.444, 0.326, 0.28], [9.931, 0.898, 5.594], [8.359, 2.911, 9.826], [0.977, 2.01, 4.395], [3.513, 2.619, 0.202], [5.732, 2.529, 2.095], [2.056, 9.075, 10.507], [4.16, 6.833, 7.631]], "Ta": [[3.224, 0.809, 0.397], [6.059, 10.038, 10.839], [3.232, 5.619, 6.4], [0.319, 10.119, 11.103], [3.441, 3.317, 9.655], [9.573, 1.829, 10.75], [8.201, 8.5, 3.779], [1.099, 8.636, 8.659], [2.385, 3.255, 3.799], [0.849, 5.06, 8.986], [10.325, 2.041, 7.499], [5.538, 4.614, 2.231], [7.225, 10.123, 8.123], [9.055, 4.836, 3.347], [2.24, 7.813, 0.707], [11.05, 6.754, 5.902], [8.901, 0.012, 1.895], [5.817, 0.799, 2.596]]}}, "run_times": ["melt and quench on the learned potential PET-MAD-S 1.6 (with VASP's single points, to correct its pressure), 6 runs (99 to 102 atoms): 6,813 to 9,358 s each on 4 vCPUs (AMD EPYC).", "r²SCAN+rVV10 relaxation in VASP, 6 runs (99 to 102 atoms): 675 to 2,355 s each on 16 vCPUs (AMD EPYC, Intel Xeon).", "r²SCAN response to a field in VASP, 4 runs (99 to 102 atoms): 1,141 to 3,277 s each on 16 vCPUs (AMD EPYC, Intel Xeon).", "r²SCAN+rVV10 force constants in VASP, 4 runs (99 to 102 atoms): 903 to 1,805 s each on 16 vCPUs (AMD EPYC, Intel Xeon).", "r²SCAN+rVV10 elastic constants in VASP, 6 runs (99 to 102 atoms): 1,843 to 3,317 s each on 16 vCPUs (AMD EPYC).", "HSE06 levels in VASP, 4 runs (99 to 102 atoms): 242 to 320 s each on 16 vCPUs (AMD EPYC, Intel Xeon).", "r²SCAN optical spectrum in VASP, 4 runs (99 to 102 atoms): 569 to 1,512 s each on 16 vCPUs (AMD EPYC, Intel Xeon).", "r²SCAN response to a field in VASP (again, by damped steps, as the Born charges had missed their sum rule) (102 atoms): 4,341 s on 16 vCPUs (AMD EPYC)."]}